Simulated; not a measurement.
{"formula": "MnWF6", "space_group": "R-3", "property": "magnetocrystalline anisotropy and orbital moments", "method": {"name": "r²SCAN with spin–orbit coupling, in the projected form, by second variation, and then self-consistently", "program": "dft", "known_error": "Our tests hardly cover such a crystal, and so don't give its error. r²SCAN has no unique form for spins that can tilt. On 60 random magnets with small cells, in the DFT code but with older PAW data and coarser k-meshes, the spin–orbit part in its multicollinear form, which we trust less, differed from the projected form's by a median of 21%, and had the other sign for 6."}, "notes": ["In the calculated order, spins are opposed in all of the Mn–W pairs at 3.87 Å and in none of the Mn–Mn pairs at 5.20 Å. The real crystal's pattern can be another.", "With 4d and 5d ions we have set three insulators against measurements, whose sizes are uncertain by a factor of two or three. For SrRu₂O₆ and NaOsO₃ r²SCAN gave the measured easy axis, but a smaller size, by up to about five times, or fifteen with canting left out. For (NH₄)₂ReF₆, with rubidium standing in for its ammonium, it gave about twice the size that a powder's susceptibility suggests, and the other sign.", "The anisotropy is for 0 K, and includes the dipolar energy. We haven't tested the orbital moments against measurements.", "The remaining notes are on the crystal's structure and ground state.", "The gap in r²SCAN+U may be too narrow, but a U on Mo or W can also open a gap in a crystal that is really a metal.", "The magnetic orders were compared without spin–orbit coupling, which is strong on W, and can change which is lowest.", "r²SCAN+U can choose the wrong magnetic order, or give one to a crystal that really has none."], "caution": "Some of these results are doubtful; see the notes after them.", "structure": {"cell": {"a": 5.205, "c": 14.66}, "sites": [["Mn", "3a", 0, 0, 0], ["W", "3b", 0, 0, 0.5], ["F", "18f", 0.0149, 0.38, 0.248]], "relaxed_in": "r²SCAN+U (U = 1.7 eV on Mn and 3 eV on W)", "starting_structure": "a calculated one from the Alexandria database"}, "values": {"anisotropy_constant_MJ_per_m3": -41.7, "anisotropy_energy_meV_per_magnetic_atom": -15, "easy_plane_at_right_angles_to": "c", "direction_is_clear_of_the_known_error": null, "field_that_turns_it_out_of_the_plane_T": 340, "spin_magnetisation_T": 0.3, "orbital_moments_μB": {"spins along c": {"Mn": 0.008, "W": -0.229}, "spins along a": {"Mn": 0.004, "W": -0.394}}}, "ground_state": {"method": "r²SCAN+U", "program": "dft", "energy_above_hull_meV_per_atom": 0, "magnetic_order": "ferrimagnetic"}, "notes_on_the_results": {"notes": ["These values may be far off, even in sign, since it is an insulator whose W has 2 of one spin's d orbitals, and none of the other's, over 80% full.", "Spin–orbit coupling is added to the collinear state by second variation, and then self-consistently. In r²SCAN the spin moments within atomic spheres are Mn 4.24, W −0.92 μB. This calculation leaves out the U, so its moments and gap differ from the ground state's. The magnetic atoms are taken to be those of Mn and W. Without spin–orbit coupling, and on a rough k-mesh, the gap is about 0.6 eV. With the coupling, the narrowest in the self-consistent runs is 0.48 eV.", "The spins come out lying in the plane at right angles to c. Along c they cost 14.92 meV per magnetic atom more, so K = −41.69 MJ/m³.", "In meV per magnetic atom, the energy along a less that along c is made of −14.86 from spin–orbit coupling in second variation, −0.04 from making it self-consistent and −0.01 from the dipolar fields between the atoms (without a sample's shape). Half the change in each element's spin–orbit energy is Mn +0.02, W −12.13, F −0.14. That splits what two elements cause together equally between them, and would add up to the first part if second order were exact.", "Orbital moments are means over a site's atoms, projected on orthogonalised (Löwdin) atomic orbitals, in second variation, and positive where parallel to the atom's spin.", "As a magnet it has no easy axis, and so no magnetic hardness.", "The dipolar part is summed over the spin density of the run without spin–orbit coupling. It leaves out each atom's field on itself, taking an atom to be all the points that lie nearest to it. With touching spheres as the atoms, it would be −0.02 meV per magnetic atom, in place of −0.01.", "In its projected form, r²SCAN sees the spin density only along the direction that is being tested, so a tilt of the spins away from that direction has no exchange field.", "The finest k-mesh has 1,000 points, with a smearing of 0.05 eV. The directions are compared by their free energies at that smearing. The PAW data and the cutoff, of 627 eV, are the defaults of the DFT code."]}, "run_times": {"this_property": ["r²SCAN single point, 2 runs (8 atoms, spin-polarised): 6 s (5×5×5 k-mesh) and 8 s (98 k-points) on 8 vCPUs (Intel Xeon).", "NumPy and SciPy, dipolar sum over the spin density: 3 s on 8 vCPUs (Intel Xeon).", "r²SCAN single point with force-theorem magnetic anisotropy, continued from the converged state (8 atoms, 5×5×5 k-mesh, 10×10×10 k-mesh for the non-self-consistent bands, spin-polarised): 48 s on 8 vCPUs (Intel Xeon).", "r²SCAN+SOC single point, 2 runs (8 atoms, 10×10×10 k-mesh, non-collinear): 65 s to 5.0 min each on 8 vCPUs (Intel Xeon).", "r²SCAN+SOC single point, with a descent to any lower state, 2 runs (8 atoms, 10×10×10 k-mesh, non-collinear): 2.6 to 4.0 min each on 8 vCPUs (Intel Xeon).", "Together these used 1.8 vCPU-hours."]}}